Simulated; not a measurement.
{"formula": "CaYbZn4", "space_group": "Imm2", "property": "plasma frequency and Fermi velocity", "method": {"name": "r²SCAN", "program": "The DFT code and BoltzTraP2 26.3.1", "known_error": "In our tests on 28 metals, its plasma frequencies missed the measured ones by 13% in the median and were mostly too high, most of all in the magnets Fe and FeSn, at 1.7 and 2.6 times the measured."}, "notes": ["BoltzTraP2 interpolated the bands from 712 irreducible k-points. The sums over the Fermi surface are at 300 K, without spin–orbit coupling. The plasma frequency is Drude's, unscreened. All electrons are taken to have one mean free path λ, which isn't calculated. Correlations that make electrons heavier are left out.", "The remaining notes are on the crystal's structure and ground state.", "r²SCAN binds trivalent Yb too weakly, by about 0.6 eV for each Yb atom beyond its usual error, and divalent YbCl₂ by 0.4, in our tests against measurement. It also puts Yb's filled 4f levels too high, which narrows the gap of a compound of divalent Yb or closes it."], "caution": "The crystal's structure or ground state is in some doubt; see the notes after the results.", "structure": {"cell": {"a": 4.497, "b": 7.227, "c": 7.421}, "sites": [["Ca", "2a", 0, 0, 0], ["Yb", "2b", 0, 0.5, 0.0959], ["Zn", "4d", 0, 0.1886, 0.3856], ["Zn", "4d", 0, 0.3066, 0.7144]], "relaxed_in": "r²SCAN", "starting_structure": "a calculated one from the Open Quantum Materials Database"}, "values": {"plasma_frequency_eV": 3.84, "rms_fermi_velocity_1e5_m_per_s": 4.29, "resistivity_times_mean_free_path_1e-16_ohm_m2": 15.4, "lowest_plasma_frequency_eV": 3.57, "highest_plasma_frequency_eV": 4.33, "resistivity_times_mean_free_path_along_best_axis_1e-16_ohm_m2": 13.1, "resistivity_times_mean_free_path_along_worst_axis_1e-16_ohm_m2": 17.1}, "ground_state": {"method": "r²SCAN", "program": "dft", "energy_above_hull_meV_per_atom": 4, "magnetic_order": "none"}, "notes_on_the_results": {"notes": ["The plasma frequency is 4.33 eV along a, 3.58 along b and 3.57 along c, with a root mean square of 3.84. On their own k-mesh, these sums have 0.62 states per eV and atom at the Fermi level.", "The resistivity times λ is 13.1 × 10⁻¹⁶ Ω m² along a, 16.6 along b and 17.1 along c, with a harmonic mean of 15.4.", "The remaining notes are on the crystal's structure and ground state.", "Spin–orbit coupling takes the ground state's density of states at the Fermi level from 0.63 to 0.88 per eV per atom. So large a change may come from a sharp peak, and is then unreliable."]}, "run_times": {"this_property": ["r²SCAN single point with band energies (6 atoms, 360 k-points, bands at 120 k-points): 31 s on 4 vCPUs (Intel Xeon).", "r²SCAN single point with band energies, 4 runs (6 atoms, 360 k-points): from 13 s (bands at 712 k-points) to 29 s (bands at 320 k-points) on 16 vCPUs (Intel Xeon), summing to 80 s.", "BoltzTraP2, band interpolation and Boltzmann transport, 3 runs (6 atoms, 11 bands): from 9 s (120 irreducible k-points) to 13 s (712 irreducible k-points) on 4 vCPUs (Intel Xeon), summing to 32 s.", "Together these used 26 vCPU-minutes."]}}